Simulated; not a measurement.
{"formula": "Mn3Ta2O8", "space_group": "I4_1/a", "property": "each d shell's own U and V, and the gap and moments with them", "method": {"name": "linear response for U and V in r²SCAN, starting from the crystal as relaxed in r²SCAN+U (U = 1.7 eV on Mn)", "program": "dft", "settings": {"element": "Mn"}, "run_in": "r²SCAN+U+V", "as_run": ["The DFT code calculated U and V by linear response in r²SCAN, from small finite shifts of the levels, in the ground state's magnetic order and with no atom moved, and repeated that until they were self-consistent."], "by_quantity": ["band gap, spin moment of Mn: r²SCAN with its own U and V"], "in_general": "U, the repulsion within a d shell, and V, that with the ligands' p shells, come from their occupations' response to shifted levels, self-consistently in r²SCAN, on the ground state's structure and magnetic order. A U belongs to its functional and orbitals, here the 2+ ions'. Gaps missed measured ones by 0.4 eV on average in chlorides, bromides and chalcogenides, and 1 in oxides. MnF₂'s is over 3 eV too narrow. The DFT code calculates the states, their responses and each U and V. Our own scripts take means, gaps and orbitals' shares from its outputs, and the middle of any V that it gives only as a range.", "caveats": ["U and V are calculated, but the orbitals on which they act were chosen here partly for giving gaps nearer to some measured ones, perhaps including this crystal's."]}, "notes": ["The DFT code calculated U and V by linear response in r²SCAN, from small finite shifts of the levels, in the ground state's magnetic order and with no atom moved, and repeated that until they were self-consistent."], "structure": {"origin_choice": 2, "cell": {"a": 11.274, "c": 9.83}, "sites": [["Mn", "4a", 0, 0.25, 0.125], ["Mn", "4b", 0, 0.25, 0.625], ["Mn", "16f", 0.1156, 0.0443, 0.4065], ["Ta", "16f", 0.0762, 0.0549, 0.8705], ["O", "16f", 0.0374, 0.3968, 0.0194], ["O", "16f", 0.0504, 0.3785, 0.466], ["O", "16f", 0.062, 0.4472, 0.7534], ["O", "16f", 0.1777, 0.4609, 0.2454]], "relaxed_in": "r²SCAN+U (U = 1.7 eV on Mn)", "starting_structure": "a measured one from the Crystallography Open Database"}, "values": {"mean_U_by_linear_response_in_r²SCAN_in_eV": 5.73, "mean_V_to_the_ligands_by_linear_response_in_r²SCAN_in_eV": 0.83, "band_gap_by_r²SCAN+U+V_in_eV": 4.22, "band_gap_by_r²SCAN+U_with_its_own_U_and_no_V_in_eV": 4.16, "largest_moment_of_an_atom_by_r²SCAN+U+V_in_μB": 4.35}, "notes_on_the_results": {"notes": ["U: Mn1 6.43, Mn2 5.09, Mn3 5.72 and Ta 3.54 eV. V: Mn–O 1.15 eV at 2.00 Å and 0.41 eV at 2.59 Å, with 0.38 to 1.28 eV at lengths between; Ta–O 1.06 eV at 1.93 Å and 0.83 eV at 2.13 Å, with 0.89 to 1.04 eV at lengths between.", "Raising the d levels of one Mn atom drives electrons out of its shell at 0.0368 per eV with the potential held, and at 0.0307 once the other electrons have responded, on average over the Mn atoms. U is roughly the difference of those two rates' reciprocals.", "Occupations of the natural d orbitals, out of 1: Mn1, 5.17 electrons, majority 0.99 × 5 and minority 0.06 × 3, 0.02 × 2; Mn2, 5.14 electrons, majority 1.00 × 5 and minority 0.03 × 5; Mn3, 5.15 electrons, majority 0.99 × 5 and minority 0.07, 0.03 × 4. The other atoms' are left out.", "Band gap: U and V give 4.22 eV, the same U alone gives 4.16 eV, and plain r²SCAN gives 2.39 eV.", "Moments within atomic spheres, with U and V, with the same U alone and with neither, in turn: Mn1 4.06, 4.08 and 3.90; Mn2 4.35, 4.36 and 4.26; Mn3 4.13, 4.14 and 4.02 μB.", "Within 0.3 eV of the k-mesh's band edges, the valence band is 66% O p, 28% Mn d and 3% Ta d, and the conduction band 63% Ta d, 6% O p, 3% Mn d and 28% other orbitals. Here d is counted on the 2+ ions' orbitals, and the other orbitals are all the rest, such as s bands and the other cations' empty shells. So large a U sinks the filled d levels too far: the top came out mostly O p even in oxides whose real top is a 3d shell's, such as LiCoO₂, so this can't show whether the real top is d or p."]}, "run_times": {"this_calculation": ["r²SCAN+U+V self-consistent Hubbard parameters by finite-difference linear response with ground states and bands (52 atoms, 2×2×2 k-mesh, spin-polarised): 35 min on 60 vCPUs (Intel Xeon)."]}}